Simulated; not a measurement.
{"material": "amorphous SiO₂/largely crystalline HfO₂ with an oxide layer of 75% Ba and 25% Ga", "family": "dipole layers between amorphous silica and largely crystalline hafnia", "design": {"dopant": "Ba", "codopant": "Ga", "share": 25}, "added_cations_1e14_per_cm2": {"Ba": 5.44, "Ga": 1.81}, "method": "Learned potentials made this structure. NEP89 quenched the two films, and PET-MAD relaxed them, and then, with every mass set to 25 u, melted the middle of the stack at 5000 K, held it at 3200 K for 4.5 ps, cooled it to 1400 K in 9 ps and then to 100 K, and relaxed it. r²SCAN at 500 eV (PAW, Γ point, dipole correction) then relaxed it for up to 12 steps, towards 0.12 eV/Å. Atoms tagged 0 stayed where the potentials put them, and those tagged 2 moved as one body. The undoped stacks' and crystalline oxides' values were calculated beforehand in the DFT code, with the same PAW files. A threshold shift is the vacuum step of a blank, which is the same stack with a layer of HfO₂, less this stack's.", "check_against_measurements": "This method missed its check: for six elements, differences between mean shifts were 0.32 V off, where 0.25 was allowed and predicting no change gives 0.44. That supports a large change's direction, and not its size. The other quantities are unchecked. No measured shift was compared for Ba. No measured shift was compared for Ga.", "limits": "There is no silicon channel, gate metal or fixed charge, and the layer was put at the interface by hand. The potentials have no explicit long-range electrostatics. PET-MAD's energies favour large dipoles more than r²SCAN's do, so it probably exaggerates differences between layers. The slab's free faces can set its gap. The melt's height is fixed by an assumed volume for each oxide, which the added thickness mostly repeats.", "note": "This is one small glass. Its step scatters from glass to glass by 0.6 to 1.2 V, depending on the layer, so only the mean of many is a prediction. A state's shares are as the DFT code divides it among the atoms, and another division would give other shares.", "zero_of_the_shifts": "The blank only adds HfO₂ to HfO₂, which should shift nothing, yet its vacuum step lies 0.26 ± 0.05 V from that of the stack with no layer, for an unknown cause. So the zero of these shifts is unsure by about that much, and those from the blank were mostly more negative than the measured ones.", "threshold_shift_of_all_cells_V": {"mean": -0.986, "standard_error": 0.088, "cells": 128, "mean_from_the_stack_with_no_layer": -0.721}, "r2SCAN": {"vacuum_step_hafnia_less_silica_eV": -0.387, "slab_gap_eV": 4.181, "highest_filled_state_shares": {"O": 0.92, "Si": 0.0, "Hf": 0.02, "Ba": 0.05, "Ga": 0.01}, "lowest_empty_state_shares": {"O": 0.55, "Si": 0.07, "Hf": 0.23, "Ba": 0.15, "Ga": 0.01}, "threshold_shift_V": -0.982, "largest_force_left_eV_per_angstrom": 0.329, "dopants": {"Ba": {"effective_coordination_number": 5.21, "oxygen_bond_angstrom": 2.659, "share_of_its_oxygens_on_Si": 0.62, "share_of_its_oxygens_on_Hf": 0.48}, "Ga": {"effective_coordination_number": 3.85, "oxygen_bond_angstrom": 1.842, "share_of_its_oxygens_on_Si": 0.25, "share_of_its_oxygens_on_Hf": 0.62}}, "Si_O_Si_bridges": 41, "oxygens_on_one_Si": 13, "O_O_bonds": 0}, "structure_from_the_learned_potentials": {"cell_angstrom": [10.5, 10.5, 30.0], "elements": "O O Si O O O O Si Si O O Si O O O Si O O Si Si Si O O Si O O O Si O O Si Si O O O O O Si Si O O O Si Si O O Si O O Si O O O O O O O O O Si O Si Si O O O O Si Si O O Si Hf O O O Hf Hf O O O Hf O Hf O Hf Hf O O Hf Hf O O O O Hf O O O O Hf Hf O Hf Hf O O O O O O O O O Hf Hf Hf Hf O O O O O Hf O O Hf O O O O Hf O O O Hf Hf O O O Hf O O O Ba O O O Ga O Ba Ba O Ba O O Ga Ba Ba O O", "tags": "10001011101011000110110111110011001110110101000100010101111001010000100011221212111121222222212221121212211211221112122212211111111212221122122111111111111111111", "positions_angstrom": [[9.745, 2.702, 10.877], [0.514, 7.755, 8.292], [7.578, 5.099, 6.331], [5.448, 2.96, 7.685], [10.075, 0.033, 11.434], [6.96, 9.418, 6.114], [9.237, 7.917, 12.001], [9.534, 3.507, 12.355], [2.65, 0.523, 9.715], [1.35, 4.02, 5.747], [1.107, 9.02, 16.67], [0.034, 3.964, 6.731], [1.295, 1.344, 10.027], [1.193, 6.96, 11.9], [3.249, 5.728, 5.977], [6.077, 6.374, 8.585], [7.47, 6.648, 5.757], [9.88, 6.306, 10.028], [10.19, 1.255, 10.315], [3.808, 7.034, 6.741], [4.151, 3.907, 11.624], [5.19, 4.351, 12.724], [5.039, 7.69, 5.912], [8.829, 9.546, 11.982], [2.838, 4.876, 11.785], [7.735, 9.768, 10.773], [5.792, 1.024, 10.872], [5.187, 7.8, 10.933], [6.71, 7.757, 8.018], [0.316, 5.029, 7.922], [6.435, 10.311, 9.971], [2.458, 9.411, 15.902], [4.504, 6.445, 8.115], [2.979, 3.756, 7.818], [9.625, 4.583, 16.463], [3.258, 0.048, 11.159], [9.734, 5.216, 12.304], [4.164, 3.02, 8.642], [10.136, 6.616, 11.597], [4.841, 0.349, 13.244], [4.05, 3.232, 5.494], [2.001, 6.014, 9.597], [5.555, 2.891, 6.079], [4.48, 0.936, 11.82], [9.461, 0.794, 8.925], [3.743, 1.508, 9.05], [9.966, 0.881, 7.395], [5.343, 9.1, 9.987], [0.534, 10.145, 7.083], [2.902, 4.169, 6.227], [2.411, 9.718, 8.822], [6.048, 6.549, 10.226], [6.595, 4.036, 5.567], [3.696, 2.367, 12.03], [0.008, 2.388, 7.119], [7.108, 4.57, 15.472], [3.638, 8.933, 16.952], [3.648, 7.36, 11.082], [2.771, 0.541, 15.828], [0.559, 6.25, 8.933], [9.084, 4.483, 6.165], [8.396, 5.375, 15.865], [1.488, 8.949, 7.737], [4.519, 3.831, 10.021], [8.576, 0.774, 6.585], [6.12, 1.372, 5.904], [6.996, 5.216, 7.866], [7.029, 0.372, 6.84], [2.457, 6.293, 11.121], [2.605, 8.134, 6.851], [6.599, 0.377, 8.464], [6.583, 7.89, 6.393], [4.532, 0.456, 16.979], [5.624, 7.587, 18.455], [6.496, 5.505, 24.498], [1.577, 0.257, 22.692], [4.133, 3.83, 20.354], [2.688, 9.004, 22.974], [5.667, 10.453, 18.604], [9.354, 3.755, 22.493], [2.887, 8.874, 14.426], [4.376, 7.016, 20.291], [3.124, 0.446, 18.665], [9.142, 3.828, 20.383], [4.054, 2.007, 24.462], [1.938, 8.999, 18.926], [0.102, 0.253, 24.079], [4.107, 0.258, 22.498], [9.303, 2.006, 24.453], [2.691, 2.006, 22.983], [7.938, 5.504, 22.97], [9.301, 5.509, 24.449], [6.498, 9.0, 24.498], [8.071, 1.926, 20.812], [1.245, 2.005, 24.506], [5.353, 0.251, 24.083], [4.105, 3.754, 22.499], [2.874, 9.266, 20.74], [8.314, 1.55, 16.597], [6.824, 3.752, 22.691], [9.37, 7.035, 20.252], [5.351, 7.252, 24.076], [2.986, 5.495, 20.918], [5.352, 3.753, 24.084], [7.94, 2.004, 22.976], [0.071, 2.286, 20.366], [2.921, 3.498, 18.816], [1.574, 3.755, 22.693], [8.074, 5.492, 20.913], [3.618, 5.824, 16.592], [9.352, 7.253, 22.487], [6.824, 0.253, 22.689], [5.553, 2.158, 17.048], [5.339, 5.319, 19.959], [6.925, 1.814, 18.564], [0.099, 3.754, 24.081], [6.913, 8.903, 19.293], [2.688, 5.506, 22.976], [1.244, 5.507, 24.5], [9.356, 0.258, 22.491], [5.476, 7.386, 15.26], [4.102, 7.252, 22.492], [6.497, 2.001, 24.502], [4.348, 0.274, 20.396], [0.562, 0.074, 19.252], [8.274, 3.34, 18.587], [9.44, 0.423, 20.397], [5.482, 8.94, 20.704], [0.48, 7.912, 19.555], [3.041, 7.318, 18.881], [10.329, 5.266, 19.781], [0.099, 7.254, 24.073], [8.379, 9.02, 20.853], [1.571, 7.255, 22.681], [4.054, 9.002, 24.448], [7.938, 9.003, 22.968], [4.927, 8.916, 14.192], [2.955, 1.882, 20.889], [6.822, 7.254, 22.681], [1.246, 9.001, 24.498], [1.646, 1.93, 19.139], [9.303, 9.005, 24.444], [4.053, 5.507, 24.454], [8.643, 6.814, 15.319], [4.564, 4.103, 15.395], [8.0, 3.42, 12.734], [8.13, 0.126, 18.845], [5.712, 10.13, 15.606], [4.628, 7.247, 16.961], [5.693, 8.105, 12.436], [7.127, 5.891, 13.021], [1.465, 5.462, 17.86], [5.435, 2.128, 19.963], [1.521, 0.986, 13.378], [8.47, 9.982, 13.464], [0.679, 2.597, 17.541], [9.452, 2.837, 17.124], [7.192, 1.673, 14.302], [8.981, 9.184, 16.33], [8.345, 7.611, 18.641], [0.079, 2.864, 13.372]]}, "structure_after_r2SCAN": {"cell_angstrom": [10.5, 10.5, 30.0], "elements": "O O Si O O O O Si Si O O Si O O O Si O O Si Si Si O O Si O O O Si O O Si Si O O O O O Si Si O O O Si Si O O Si O O Si O O O O O O O O O Si O Si Si O O O O Si Si O O Si Hf O O O Hf Hf O O O Hf O Hf O Hf Hf O O Hf Hf O O O O Hf O O O O Hf Hf O Hf Hf O O O O O O O O O Hf Hf Hf Hf O O O O O Hf O O Hf O O O O Hf O O O Hf Hf O O O Hf O O O Ba O O O Ga O Ba Ba O Ba O O Ga Ba Ba O O", "tags": "10001011101011000110110111110011001110110101000100010101111001010000100011221212111121222222212221121212211211221112122212211111111212221122122111111111111111111", "positions_angstrom": [[9.635, 2.533, 11.017], [0.514, 7.755, 8.292], [7.578, 5.099, 6.331], [5.448, 2.96, 7.685], [10.159, -0.144, 11.32], [6.96, 9.418, 6.114], [9.233, 7.79, 11.954], [9.737, 3.408, 12.492], [2.63, 0.538, 9.701], [1.35, 4.02, 5.747], [1.169, 8.444, 16.668], [0.034, 3.964, 6.731], [1.278, 1.374, 9.985], [1.208, 6.876, 11.881], [3.249, 5.728, 5.977], [6.077, 6.374, 8.585], [7.47, 6.648, 5.757], [9.88, 6.247, 10.009], [10.192, 1.19, 10.331], [3.808, 7.034, 6.741], [4.202, 3.822, 11.621], [5.324, 4.179, 12.663], [5.039, 7.69, 5.912], [8.892, 9.417, 11.895], [2.94, 4.848, 11.773], [7.773, 9.706, 10.721], [5.785, 0.904, 10.957], [5.216, 7.746, 10.94], [6.71, 7.757, 8.018], [0.316, 5.029, 7.922], [6.44, 10.259, 9.971], [2.42, 8.918, 15.787], [4.504, 6.445, 8.115], [2.979, 3.756, 7.818], [9.543, 4.137, 16.477], [3.2, 0.008, 11.128], [9.786, 5.094, 12.261], [4.164, 3.02, 8.642], [10.157, 6.499, 11.583], [4.635, 0.152, 13.275], [4.05, 3.232, 5.494], [2.007, 5.998, 9.588], [5.555, 2.891, 6.079], [4.424, 0.826, 11.856], [9.461, 0.794, 8.925], [3.743, 1.508, 9.05], [9.966, 0.881, 7.395], [5.356, 9.044, 9.979], [0.534, 10.145, 7.083], [2.902, 4.169, 6.227], [2.411, 9.718, 8.822], [6.065, 6.505, 10.218], [6.595, 4.036, 5.567], [3.718, 2.296, 12.036], [0.008, 2.388, 7.119], [6.959, 4.341, 15.677], [3.793, 8.406, 16.536], [3.669, 7.328, 11.082], [2.714, 0.059, 15.816], [0.559, 6.25, 8.933], [9.084, 4.483, 6.165], [8.348, 5.016, 15.934], [1.488, 8.949, 7.737], [4.552, 3.796, 10.012], [8.576, 0.774, 6.585], [6.12, 1.372, 5.904], [6.996, 5.216, 7.866], [7.029, 0.372, 6.84], [2.492, 6.242, 11.112], [2.605, 8.134, 6.851], [6.599, 0.377, 8.464], [6.583, 7.89, 6.393], [4.511, -0.04, 16.91], [5.524, 6.964, 18.254], [6.35, 4.833, 24.352], [1.431, -0.415, 22.546], [4.0, 3.198, 20.227], [2.542, 8.332, 22.828], [5.565, 9.872, 18.544], [9.208, 3.083, 22.347], [2.704, 8.518, 14.235], [4.222, 6.377, 20.112], [3.014, -0.254, 18.548], [9.111, 3.186, 20.227], [3.908, 1.335, 24.316], [1.746, 8.366, 18.867], [-0.044, -0.419, 23.933], [3.961, -0.415, 22.352], [9.156, 1.334, 24.307], [2.545, 1.334, 22.836], [7.792, 4.832, 22.824], [9.155, 4.837, 24.303], [6.351, 8.328, 24.352], [7.935, 1.265, 20.642], [1.099, 1.333, 24.36], [5.206, -0.421, 23.937], [3.958, 3.082, 22.352], [2.742, 8.597, 20.637], [8.618, 0.947, 16.11], [6.677, 3.08, 22.545], [9.222, 6.371, 20.119], [5.205, 6.58, 23.93], [2.843, 4.849, 20.736], [5.206, 3.081, 23.938], [7.794, 1.332, 22.83], [-0.033, 1.601, 20.262], [2.89, 2.794, 18.636], [1.428, 3.083, 22.546], [7.969, 4.794, 20.759], [3.563, 5.295, 16.344], [9.206, 6.581, 22.341], [6.678, -0.419, 22.542], [5.565, 1.625, 17.095], [5.194, 4.684, 19.779], [6.783, 1.215, 18.722], [-0.047, 3.082, 23.935], [6.801, 8.255, 19.12], [2.542, 4.834, 22.83], [1.098, 4.835, 24.354], [9.21, -0.414, 22.345], [5.453, 6.959, 14.989], [3.956, 6.58, 22.346], [6.351, 1.329, 24.356], [4.2, -0.418, 20.291], [0.398, -0.534, 19.032], [8.209, 2.634, 18.442], [9.328, -0.246, 20.247], [5.346, 8.243, 20.529], [0.334, 7.384, 19.7], [2.914, 6.758, 18.672], [10.235, 4.653, 19.601], [-0.047, 6.582, 23.927], [8.2, 8.373, 20.698], [1.425, 6.583, 22.535], [3.908, 8.33, 24.302], [7.792, 8.331, 22.822], [4.8, 8.612, 14.184], [2.792, 1.217, 20.742], [6.676, 6.582, 22.535], [1.1, 8.329, 24.352], [1.542, 1.276, 18.999], [9.157, 8.333, 24.298], [3.906, 4.835, 24.308], [8.681, 6.418, 15.325], [4.599, 3.551, 15.283], [8.341, 3.306, 13.229], [8.033, -0.478, 18.662], [5.76, 9.772, 15.493], [4.64, 6.664, 16.694], [5.744, 8.038, 12.429], [7.174, 5.778, 13.139], [1.458, 4.778, 17.668], [5.296, 1.473, 20.028], [1.488, 0.667, 13.411], [8.615, 9.863, 13.385], [0.586, 2.096, 17.483], [9.377, 2.326, 16.947], [7.161, 1.338, 14.157], [9.004, 8.901, 16.216], [8.252, 6.971, 18.49], [0.524, 2.837, 13.207]]}, "run_times": ["melt and quench of 2 cells with the learned potential PET-MAD, 64 runs (161 atoms): 2,061 to 5,702 s each on 4 vCPUs (AMD EPYC, Intel Xeon).", "r²SCAN relaxation, 128 runs (161 atoms): 118 to 1,322 s each on 16 vCPUs (AMD EPYC, Intel Xeon).", "HSE06 single point, 4 runs (161 atoms): 533 to 965 s each on 16 vCPUs (AMD EPYC, Intel Xeon)."]}